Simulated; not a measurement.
{"step": "Hdmap* → dmap* + H*", "abbreviations": {"Hdmap": "1-dimethylamino-2-propanol, C5H13NO", "dmap": "1-dimethylamino-2-propoxide, C5H12NO"}, "face": "NiAl(110)", "about": "Part of a network of reactions for the thermal atomic layer deposition of NiAl on itself. The slab was cut from the crystal at rev-vdW-DF2's lattice (a = 2.881 Å), and is 6.2 Å thick, with its lowest 50% of atoms held and Al and Ni outermost. In rev-vdW-DF2 it had the lowest surface energy of 8 endings of 5 low-index faces that aren't polar, each in its smallest cell, at chemical potentials midway between those of the film's equilibria with its two neighbouring solids. In rev-vdW-DF2's tests of this slab with Cl, CO and an adatom, a finer k-mesh than the energies' moved an energy of adsorption by up to 0.02 eV (1.2%), a wider cell (where the site was the same) by 0.01 eV (1.1%), and more held layers by 0.04 eV (2.9%), where the percentages are of those energies' mean size.", "method": "Plane-wave PAW DFT in our DFT code. rev-vdW-DF2 made the structures and vibrations, from starts that learned potentials proposed, and r²SCAN+rVV10, optB88-vdW and RPBE are single points on those structures. optB88-vdW is close kin to rev-vdW-DF2, so their agreement shows little, and RPBE has no dispersion, so it binds large fragments too weakly. A star marks what is adsorbed. Each fragment is alone in its cell on a clean face, where a film that grows is crowded and rough. Energies are electronic, with no zero-point energy unless they say so. The slab is Al32Ni32, with its lowest 32 atoms held, in a cell of 0.94 nm² by 25 Å, with a dipole correction. Its k-mesh is 2×2 shifted for structures and 3×3 for energies, which are extrapolated from a Gaussian smearing of 0.2 eV. Each energy had a search for lower electronic states. rev-vdW-DF2's also tested for a magnet, and the other methods have spin only where it found one. Wavenumbers are with the slab held still, so by the reduced mass the stretch of a bond to one of its atoms is too low, by up to about half where that atom is much the lighter. Reactants and products are each at their lowest found, and apart, from runs that aren't among those timed here. Free molecules and solids were relaxed in rev-vdW-DF2 too, in cells and meshes of their own, and each method has one cutoff for them and the slab. Atoms count as bonded within 1.22 times the sum of their covalent radii plus 0.1 Å, and hollows of different stacking aren't told apart.", "search": "The learned potential PET-MAD began 18 scans and 40 guesses with the bonds half made, and refined the lowest, which it also tried at 24 other places. Another learned potential climbed from 32 copies of the lowest tops. DFT tried 3 of the lowest paths, and a lower one may exist. Moves between sites and conformers are taken to be faster than the step. One calculator jumped between all these structures, which is the likely cause of any warning on its trajectory's energy.", "known_errors": ["Against 15 barriers of small molecules on Ru, Rh, Ir and NiAl, derived from measurements (three are those of functionals that match molecular beams, one of them RPBE), the mean absolute error was 0.41 eV (46% of the mean size) in rev-vdW-DF2, 0.50 (55%) in r²SCAN+rVV10, 0.35 (39%) in optB88-vdW and 0.16 (18%) in RPBE. On average rev-vdW-DF2 put the 7 from the gas 0.56 eV (77%) too low, the 5 splittings on the surface 0.29 eV (31%) too low and the 3 recombinations 0.28 eV (22%) too high. In rev-vdW-DF2, 29 differences between them of over 0.2 eV (0.87 on average) were 58% off, and 86% had the right sign. So rev-vdW-DF2 missed our pass mark (0.2 eV and 25%, with differences under 50% off and 85% right in sign). RPBE met it. Trends between faces are barely tested. No measured case had a halogen, a precursor or a large ligand, or was on Mo or a silicide.", "A random 162 steps were searched again on PET-MAD alone, about three times as hard and from another seed. In rev-vdW-DF2 its top was over 0.1 eV lower (about 14% of a typical barrier) in 24, and that much higher in 11. Only 10 of the lower ones were converged saddles that lead to the products, and those were at most 0.5 eV lower.", "As a test of the program alone, VASP made r²SCAN+rVV10 single points on the same structures for 1099 steps of smaller fragments without spin. Its barriers differed from our DFT code's by a mean 0.004 eV (0.6% of their mean size), and by at most 0.03."], "outcome": "The top is a saddle that was converged on DFT's forces, with a negative curvature along its mode. DFT relaxations from its two sides gave the structures before and after it. Those could stop at 0.05 eV/Å, so either may be a shelf and no true minimum.", "top_above_the_reactants_eV": {"rev-vdW-DF2": 0.32, "r²SCAN+rVV10": 0.3, "optB88-vdW": 0.33, "RPBE": 0.81, "range": "0.51 eV, 116% of their mean size (0.03 eV without RPBE)"}, "top_above_the_free_molecule_eV": {"rev-vdW-DF2": -0.78, "r²SCAN+rVV10": -0.91, "optB88-vdW": -0.88, "RPBE": 0.69, "range": "1.60 eV, 196% of their mean size (0.13 eV without RPBE)", "signs": "differ, but only by RPBE's"}, "reaction_energy_eV": {"rev-vdW-DF2": -0.75, "r²SCAN+rVV10": -0.92, "optB88-vdW": -0.78, "RPBE": -0.14, "range": "0.78 eV, 120% of their mean size (0.17 eV without RPBE)", "signs": "agree"}, "rates": {"about": "By transition-state theory, at kT/h over the highest in free energy of the top and the two sides, with no tunnelling, diffusion or count of equivalent paths. Where two fragments meet, a constant is per site, and is to be multiplied by both coverages. The adsorbate's atoms vibrate harmonically on a rigid slab, with imaginary modes and those under 50 cm⁻¹ raised to that, which understates the entropy of what is loosely bound.", "°C": [200, 300, 400], "forward": {"rev-vdW-DF2_zero_point_change_to_the_top_eV": -0.17, "rev-vdW-DF2_prefactor_over_the_top_at_300_°C_per_s": "5.2e+11", "log10_rate_constant_per_s": {"rev-vdW-DF2": [10.1, 10.4, 10.7], "r²SCAN+rVV10": [10.3, 10.6, 10.8], "optB88-vdW": [10.0, 10.3, 10.6], "RPBE": [4.9, 6.1, 7.0], "range": [5.4, 4.5, 3.8], "range_without_RPBE": [0.3, 0.3, 0.2]}}, "backward": {"rev-vdW-DF2_zero_point_change_to_the_top_eV": -0.06, "rev-vdW-DF2_prefactor_over_the_top_at_300_°C_per_s": "5.9e+12", "log10_rate_constant_per_s": {"rev-vdW-DF2": [1.9, 3.9, 5.2], "r²SCAN+rVV10": [0.3, 2.6, 4.1], "optB88-vdW": [1.5, 3.5, 5.0], "RPBE": [3.2, 4.9, 6.1], "range": [2.9, 2.3, 2.0], "range_without_RPBE": [1.6, 1.3, 1.1]}}, "from_the_gas": {"about": "Of an ideal gas that is trapped at every collision, and then either leaves or takes this step, on 15 sites a nm².", "collisions_per_site_and_s_at_10_Pa": [8000.0, 7200.0, 6700.0], "log10_chance_per_collision": {"rev-vdW-DF2": [0.0, 0.0, 0.0], "r²SCAN+rVV10": [0.0, 0.0, 0.0], "optB88-vdW": [0.0, 0.0, 0.0], "RPBE": [-12.0, -10.8, -10.0], "range": [12.0, 10.8, 10.0], "range_without_RPBE": [0.0, 0.0, 0.0]}}}, "in_rev-vdW-DF2": {"apart": {"Hdmap*": "O to 1 Al", "dmap*": "O to 2 Al and 1 Ni; N to 1 Al", "H*": "H to 1 Al and 2 Ni"}, "along_the_path": {"before": {"eV_against_the_top_on_the_structures_mesh": -0.3, "parting_O7–H8_Å": 0.99, "bonded": "O to 1 Al; N to 1 Al"}, "top": {"eV_against_the_top_on_the_structures_mesh": 0.0, "parting_O7–H8_Å": 1.31, "bonded": "O to 1 Al; H to 1 Ni; N to 1 Al"}, "after": {"eV_against_the_top_on_the_structures_mesh": -0.92, "parting_O7–H8_Å": 2.63, "bonded": "O to 1 Al; H to 1 Al and 2 Ni; N to 1 Al"}}, "at_the_top": {"bonds_to_the_slab_Å": {"O7–Al(s)": [1.89], "H8–Ni(s)": [1.71], "N12–Al(s)": [2.3]}, "own_bonds_Å": {"C1–C5": 1.52, "C5–O7": 1.43, "C5–C9": 1.52, "C9–N12": 1.49, "N12–C13": 1.48, "N12–C17": 1.48}, "bader_charge_e": -0.57, "bader_charges_e": {"C1": 0.02, "C5": 0.49, "O7": -1.2, "C9": 0.28, "N12": -1.07, "C13": 0.29, "C17": 0.28}, "work_function_eV": {"clean": 4.89, "with_it": 3.39}, "d_band_centre_of_the_bonded_atoms_when_clean_eV": -1.53, "largest_move_of_a_slab_atom_Å": 0.26, "wavenumbers_cm-1": "1050i 66 73 81 131 153 191 206 217 239 282 320 321 348 363 439 465 481 502 531 807 845 902 917 985 1005 1043 1069 1074 1098 1150 1160 1170 1219 1271 1299 1334 1352 1364 1383 1401 1411 1422 1428 1431 1442 1444 1449 2870 2890 2899 2902 2923 2933 2975 2992 3001 3013 3024 3035", "structure_Å": "C1 0.00 0.00 3.59; H2 0.07 1.10 3.63; H3 0.76 -0.37 2.88; H4 0.22 -0.40 4.59; C5 -1.40 -0.41 3.14; H6 -2.14 -0.01 3.85; O7 -1.68 0.21 1.87; H8 -2.85 0.13 1.29; C9 -1.51 -1.93 3.08; H10 -1.36 -2.30 4.12; H11 -0.70 -2.34 2.45; N12 -2.79 -2.48 2.56; C13 -3.97 -1.82 3.16; H14 -4.03 -0.77 2.84; H15 -4.87 -2.32 2.78; H16 -3.93 -1.89 4.26; C17 -2.83 -3.91 2.94; H18 -2.77 -4.00 4.05; H19 -1.98 -4.44 2.48; H20 -3.76 -4.37 2.60; Al(s) -1.08 -0.05 0.10; Ni(s) -3.70 -0.02 -0.19; Al(s) -2.84 -2.39 0.26"}}, "notes": ["No barrier was sought between the gas and its adsorbed state."], "run_times": ["a search for a fragment's poses with the learned potential PET-MAD (84 atoms): 633 s on 16 vCPUs (AMD EPYC).", "a search for a step's saddles with the learned potential PET-MAD (84 atoms): 1,516 s on 16 vCPUs (AMD EPYC).", "rev-vdW-DF2 search for a saddle and its ends in our DFT code, with the learned potential PET-MAD choosing the steps (84 atoms): 912 s on 16 vCPUs (AMD EPYC).", "rev-vdW-DF2 relaxation of a slab in our DFT code (64 atoms): 23 s on 16 vCPUs (AMD EPYC).", "rev-vdW-DF2 single point on a slab in our DFT code, with a search for lower electronic states, 3 runs (64 to 84 atoms): 12 to 265 s each on 16 vCPUs (AMD EPYC).", "r²SCAN+rVV10 single point on a slab in our DFT code, with a search for lower electronic states, 2 runs (64 to 84 atoms): 68 to 134 s each on 16 vCPUs (AMD EPYC).", "optB88-vdW single point on a slab in our DFT code, with a search for lower electronic states, 2 runs (64 to 84 atoms): 25 to 52 s each on 16 vCPUs (AMD EPYC, Intel Xeon).", "RPBE single point on a slab in our DFT code, with a search for lower electronic states, 2 runs (64 to 84 atoms): 17 to 47 s each on 16 vCPUs (AMD EPYC).", "searches for saddles and their ends with a learned potential, and not DFT (84 atoms): 19 s on one shared H100.", "rev-vdW-DF2 force constants of an adsorbate by finite differences in our DFT code, 4 runs (84 atoms): 475 to 604 s each on 16 vCPUs (AMD EPYC)."]}